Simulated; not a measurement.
{"formula": "Cs4MnAs2S8", "space_group": "P-1", "property": "effective masses", "method": {"name": "r²SCAN+rVV10 without spin–orbit coupling or phonons, as the bare bands' conductivity masses, averaged over each edge's carriers at 300 K", "program": "The DFT code and BoltzTraP2 26.3.1", "known_error": "We have no test on magnets or on bands as narrow as its electrons' and holes', whose masses depend strongly on the functional, and whose real carriers often hop as small polarons."}, "notes": ["A carrier's mass is the harmonic mean over directions.", "The distance to the next band is the least at one k-point, among the states within 0.1 eV of the edge.", "The moments are held in their order, which a real crystal may have lost at 300 K. Another order, even of nearly the same energy, can halve or double a heavy mass.", "Values are capped at 50 mₑ. A heavier mass is only rough, and the interpolation's noise can make it far too light.", "The remaining notes are on the crystal's structure and ground state.", "Without a U, the gap in r²SCAN+rVV10 of a compound with moments on an open d shell can be several times too narrow.", "r²SCAN+rVV10 can choose the wrong magnetic order, or give one to a crystal that really has none."], "structure": {"cell": {"a": 9.325, "b": 9.421, "c": 11.258, "alpha": 105.17, "beta": 103.27, "gamma": 92.14}, "sites": [["Cs", "2i", 0.0751, 0.4784, 0.2505], ["Cs", "2i", 0.2432, 0.0258, 0.0488], ["Cs", "2i", 0.3826, 0.3158, 0.8775], ["Cs", "2i", 0.401, 0.2596, 0.4886], ["Mn", "2i", 0.1493, 0.8637, 0.5718], ["As", "2i", 0.0461, 0.8886, 0.2741], ["As", "2i", 0.3607, 0.6929, 0.756], ["S", "2i", 0.0074, 0.2561, 0.9143], ["S", "2i", 0.0198, 0.1163, 0.273], ["S", "2i", 0.0961, 0.1649, 0.6098], ["S", "2i", 0.1963, 0.5947, 0.577], ["S", "2i", 0.2655, 0.8683, 0.3837], ["S", "2i", 0.2775, 0.6729, 0.9135], ["S", "2i", 0.3931, 0.9236, 0.7494], ["S", "2i", 0.4345, 0.4097, 0.2363]], "relaxed_in": "r²SCAN+rVV10", "starting_structure": "a measured one from the Crystallography Open Database"}, "values": {"electron_mass_mₑ": 3.6, "electron_masses_by_direction_mₑ": {"at 17° from [101]": 1.7, "at 16° from the normal to the ac plane": 7.3, "at 22° from a": 9.4}, "electron_density_of_states_mass_mₑ": 2.7, "effective_density_of_conduction_states_at_300_K_per_cm3": 1.1e+20, "distance_to_the_next_conduction_band_of_its_spin_eV": 0.04, "hole_mass_mₑ": "over 50", "hole_masses_by_direction_mₑ": {"at 9° from [101]": "over 50", "at 16° from [10−1]": "over 50", "at 16° from the normal to the ac plane": "over 50"}, "hole_density_of_states_mass_mₑ": 15, "effective_density_of_valence_states_at_300_K_per_cm3": 1.4e+21, "distance_to_the_next_valence_band_of_its_spin_eV": 0.0}, "ground_state": {"method": "r²SCAN+rVV10", "program": "dft", "energy_above_hull_meV_per_atom": 5, "magnetic_order": "antiferromagnetic"}, "notes_on_the_results": {"notes": ["Holes: 84 mₑ at 9° from [101], 240 at 16° from [10−1] and 520 at 16° from the normal to the ac plane, with a harmonic mean of 170. Their density-of-states mass, with all bands and valleys, is 14.6 mₑ. At the edge's own wavevector, the next band of its spin lies 0.02 eV lower. Among the states within 0.1 eV of the edge, that vertical distance falls to zero.", "The magnetic cell is twice as large as the crystal's primitive cell. That folds the bands, so the next band can be the same one, brought from another wavevector."]}, "run_times": {"this_property": ["r²SCAN+rVV10 single point with band energies, 8 runs (60 atoms, 24 k-points, spin-polarised): from 90 s (bands at 1 k-point) to 13 min (bands at 191 k-points) on 16 vCPUs (AMD EPYC), summing to 71 min.", "BoltzTraP2, band interpolation and Boltzmann transport (60 atoms, 24 bands, 323 irreducible k-points): 3 s on 4 vCPUs (Intel Xeon).", "Together these used 19 vCPU-hours."]}}